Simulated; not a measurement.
{"formula": "Sr3AlP3", "space_group": "Cmce", "property": "point defect", "of": {"defect": "P on Al's site"}, "method": {"name": "DD-RSH-CAM supercell at one k-point, with the atoms held where r²SCAN+rVV10 left them after a search in PBEsol, and corrected for its size", "program": "VASP 6.6.1, with our DFT code for the band gap and the permittivities, and pydefect 0.10.1 for the correction"}, "notes": ["Charges from +2 to −2 were calculated, in a supercell of 56 atoms whose images lie 9.9 Å apart. There, at one mean-value k-point, away from Γ, VASP relaxed 18 defect structures with PBEsol, and then, with r²SCAN+rVV10, the best at each charge that the defect held. A relaxation stops, often at its first step in the second functional, once it is predicted to gain under 4 meV more in the first or 8 meV in the second, and that gain is counted. One that runs out of steps may have up to 50 meV left. The size correction (after Kumagai and Oba) uses a static permittivity of 14.5 to 16.3 by axis.", "Only the nearest neighbours are listed, so longer bonds may be left out.", "The remaining notes are on the crystal's structure and ground state.", "The gap in r²SCAN+rVV10 is typically 20 to 30% too narrow, by our tests."], "caution": "Some of these results are doubtful; see the notes after them.", "values": {"host_band_gap_eV": 2.01, "stable_charges": [2, 0, -1, -2], "transition_levels": [{"charges": "+2/0", "above_valence_band_eV": 1.12, "below_conduction_band_eV": 0.88}, {"charges": "0/-1", "above_valence_band_eV": 1.85, "below_conduction_band_eV": 0.16}, {"charges": "-1/-2", "above_valence_band_eV": 1.99, "below_conduction_band_eV": 0.02}]}, "structure": {"cell": {"a": 18.642, "b": 6.435, "c": 12.372}, "sites": [["Sr", "8f", 0, 0.1688, 0.1529], ["Sr", "16g", 0.1772, 0.1848, 0.8684], ["Al", "8d", 0.4159, 0, 0], ["P", "8f", 0, 0.2075, 0.4003], ["P", "16g", 0.1576, 0.2004, 0.6189]], "relaxed_in": "r²SCAN+rVV10", "starting_structure": "a calculated one from the Alexandria database"}, "ground_state": {"method": "r²SCAN+rVV10", "program": "our DFT code", "energy_above_hull_meV_per_atom": 0, "magnetic_order": "none"}, "notes_on_the_results": {"notes": ["VASP then ran DD-RSH-CAM on five of the defect's structures and on the perfect cell, with the atoms held. Those are the states that were stable in r²SCAN or might become so, and the hybrid hasn't tested any other charge. The valence-band top is the perfect cell's highest level, moved by r²SCAN's step from its k-point to the true top, and the gap of 2.0 eV is DD-RSH-CAM's by our DFT code. DD-RSH-CAM's share of exact exchange falls from 100% at short range to 14% at long range, which is the inverse of the crystal's electronic permittivity, and is half way between at 0.4 Å.", "As the Fermi level rises through the gap, the defect's charge goes from +2 to 0, then −1, then −2. (+2/0) lies 1.12 eV above the valence-band top and 0.88 eV below the conduction-band bottom. It takes more than one electron at once (negative U), and there the charge +1 lies 0.11 eV higher. (0/−1) lies 1.85 eV above the valence-band top and 0.16 eV below the conduction-band bottom. (−1/−2) lies 1.99 eV above the valence-band top and 0.02 eV below the conduction-band bottom.", "Counting from the valence-band top, the study from r²SCAN+rVV10's energies, in HSE06's gap of 1.8 eV, has (+2/0) at 0.94 eV; (0/−1) at 1.63 eV. That puts (+2/0) 0.86 eV and (0/−1) 0.17 eV below HSE06's conduction-band bottom.", "At a charge of +2, it has 4 P at 2.19 to 2.22 Å, where Al had 4 P at 2.39 Å. At a charge of 0, it has 3 P at 2.21 Å, where Al had 4 P at 2.39 Å (of which 1 P is now 3.15 Å away), and lies 0.4 Å off the site. At a charge of −1, with one unpaired electron and 64% of the atoms' spin on four P, it has 3 P at 2.27 to 2.30 Å, where Al had 4 P at 2.39 Å (of which 1 P is now 3.26 Å away), and lies 0.5 Å off the site. At a charge of −2, it has 3 P at 2.35 to 2.46 Å and 1 Sr at 2.70 Å, where Al had 4 P at 2.39 Å (of which 1 P is now 3.43 Å away), and lies 0.7 Å off the site.", "That near the conduction-band bottom, and at so high a charge, (−1/−2) may not lie in the gap at all, given the error of the correction for the cell's size.", "The charge −1 is stable by only 0.07 eV, which is within this method's error, so it may not be stable at all.", "The remaining notes are on the crystal's structure and ground state.", "Learned potentials relaxed some other structures of this formula and put them higher, and DFT didn't calculate them, so one may still be lower."], "on_the_method": {"known_error": "This sort of defect wasn't checked systematically, but donors' levels deeper than 0.1 eV were 0.4 eV from measured ones on average, and anion vacancies' 0.2 eV."}}, "run_times": {"this_property": ["Our DFT code, r²SCAN DFPT permittivity and Born charges with their ground state (28 atoms, 45 k-points, further k-points of its own for the field's response): 1.9 min on 16 vCPUs (AMD EPYC).", "Our DFT code, RPA@r²SCAN dielectric matrix at one q-point with its ground state (28 atoms, 3 k-points, 3,096 empty bands, 100 eV screening cutoff): 4.3 min on 16 vCPUs (AMD EPYC).", "Our DFT code, DD-RSH-CAM single point (28 atoms, 12 k-points): 1.7 min on 32 vCPUs (AMD EPYC).", "Our DFT code, r²SCAN single point (28 atoms, 12 k-points): 15 s on 4 vCPUs (AMD EPYC).", "Our DFT code, r²SCAN single point (28 atoms, 48 k-points): 19 s on 16 vCPUs (AMD EPYC).", "Our DFT code, r²SCAN single point with band energies (28 atoms, 12 k-points, bands at 31 k-points): 17 s on 16 vCPUs (AMD EPYC).", "Our DFT code, r²SCAN single point with band energies (28 atoms, 12 k-points, bands at 4 k-points): 19 s on 4 vCPUs (AMD EPYC).", "Our DFT code, HSE06 single point (28 atoms, 12 k-points): 90 s on 32 vCPUs (AMD EPYC).", "Our DFT code, r²SCAN single point with band energies (28 atoms, 45 k-points, bands at 4 k-points): 10 s on 16 vCPUs (AMD EPYC).", "Our DFT code, r²SCAN DFPT Γ-point phonons, permittivity and Born charges with their ground state (28 atoms, 45 k-points, further k-points of its own for the field's response): 3.6 min on 16 vCPUs (AMD EPYC).", "pydefect, finite-size charge corrections, 21 runs: 2 to 4 s each on 4 vCPUs, summing to 62 s.", "Its runs, timed or not, include those on the perfect crystal, and the semilocal search for the defect's structures."]}}